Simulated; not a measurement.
{"formula": "RbCr2F12", "space_group": "P1", "property": "plasma frequency and Fermi velocity", "method": {"name": "r²SCAN+U+rVV10 (U = 1 eV on Cr)", "program": "The DFT code and BoltzTraP2 26.3.1", "known_error": "In our tests on 28 metals, its plasma frequencies missed the measured ones by 13% in the median and were mostly too high, most of all in the magnets Fe and FeSn, at 1.7 and 2.6 times the measured."}, "notes": ["BoltzTraP2 interpolated the bands from 1426 irreducible k-points. The sums over the Fermi surface are at 300 K, without spin–orbit coupling. The plasma frequency is Drude's, unscreened. All electrons are taken to have one mean free path λ, which isn't calculated. Correlations that make electrons heavier are left out.", "These figures depend on the U, and this method can leave a real Mott insulator metallic.", "These are the figures of the magnetic order that is given, and can change much with that order.", "The remaining notes are on the crystal's structure and ground state.", "The crystal's structure is within 0.1 Å of space group P-1.", "r²SCAN+U+rVV10 can choose the wrong magnetic order, or give one to a crystal that really has none."], "caution": "The crystal's structure or ground state is in some doubt; see the notes after the results.", "structure": {"cell": {"a": 4.846, "b": 4.826, "c": 8.802, "alpha": 78.54, "beta": 93.55, "gamma": 82.82}, "sites": [["Rb", "1a", 0, 0, 0], ["Cr", "1a", 0.3864, 0.6856, 0.7154], ["Cr", "1a", 0.6101, 0.3168, 0.2831], ["F", "1a", 0.3416, 0.1713, 0.3735], ["F", "1a", 0.1806, 0.0171, 0.681], ["F", "1a", 0.2396, 0.6144, 0.5479], ["F", "1a", 0.469, 0.2444, 1.1055], ["F", "1a", 0.4083, 0.6544, 0.2371], ["F", "1a", 0.5272, 0.7626, 0.8922], ["F", "1a", 0.5885, 0.3506, 0.7655], ["F", "1a", 0.8158, -0.0168, 0.3176], ["F", "1a", 0.7598, 0.3882, 0.4497], ["F", "1a", 0.873, 0.4638, 0.1747], ["F", "1a", 0.6562, 0.8277, 0.6223], ["F", "1a", 1.1216, 0.5387, 0.8239]], "relaxed_in": "r²SCAN+U+rVV10 (U = 1 eV on Cr)", "starting_structure": "a guess, made by putting other elements into another crystal's structure, and relaxing or resizing it with learned potentials"}, "values": {"plasma_frequency_eV": 0.36, "rms_fermi_velocity_1e5_m_per_s": 0.35, "resistivity_times_mean_free_path_1e-16_ohm_m2": 142, "lowest_plasma_frequency_eV": 0.24, "highest_plasma_frequency_eV": 0.47, "resistivity_times_mean_free_path_along_best_axis_1e-16_ohm_m2": 82.6, "resistivity_times_mean_free_path_along_worst_axis_1e-16_ohm_m2": 302, "spin_polarisation_of_current_percent": 100}, "ground_state": {"method": "r²SCAN+U+rVV10", "program": "dft", "energy_above_hull_meV_per_atom": 12, "magnetic_order": "ferromagnetic", "kind_of_order_is_decided_in_this_method": false}, "notes_on_the_results": {"notes": ["The plasma frequency is 0.47 eV at 9° from a, 0.34 at 18° from b and 0.24 at 11° from the normal to the ab plane, with a root mean square of 0.36.", "The resistivity times λ is 82.6 × 10⁻¹⁶ Ω m² at 7° from a, 174 at 17° from b and 302 at 10° from the normal to the ab plane, with a harmonic mean of 142.", "The mean plasma frequency is 0.36 eV for the majority spin and 0.00 eV for the minority spin, which add in squares. In these sums the two spins have 0.54 and 0.00 states per eV and atom. With one relaxation time, the current's spin polarisation is 100%, in favour of the majority spin.", "The remaining notes are on the crystal's structure and ground state.", "The crystal's relaxation moved far from the starting structure.", "The magnetic order is undecided, since the lowest states are too close to rank with confidence.", "The ground state's Fermi level lies about 0.2 eV above a gap of about 1.5 eV, with 1 electron between them for every 15 atoms, and about 0.1 eV below a gap of about 0.4 eV, with 1 hole between them for every 15 atoms.", "The crystal comes out as a metal with its U, which suits insulators: a U favours moments, and an order of charges or orbitals that would open a gap can be missed."]}, "run_times": {"this_property": ["r²SCAN+U+rVV10 single point with band energies, 6 runs (15 atoms, 528 k-points, spin-polarised): from 2.0 min (bands at 320 k-points) to 5.0 min (bands at 564 k-points) on 16 vCPUs (Intel Xeon), summing to 20 min.", "BoltzTraP2, band interpolation and Boltzmann transport, 3 runs (15 atoms, 3 bands): from 3 s (202 irreducible k-points) to 12 s (1,426 irreducible k-points) on 4 vCPUs (Intel Xeon), summing to 18 s.", "Together these used 5.4 vCPU-hours."]}}